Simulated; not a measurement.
{"formula": "RbLiPaBr6", "space_group": "P-31c", "property": "magnetic ground state among collinear orders", "method": {"name": "r²SCAN+rVV10", "program": "dft", "known_error": "On compounds of Ce, Yb and the actinides in our tests, it told rightly whether a magnet has a net moment or is an antiferromagnet in 29 of 41, and gave moments to 30 of 43 that have no magnetic order. Its competing phases and elements may have used any of our builds. Put on one zero, their energies agreed within 0.13 meV per atom in nine of ten, but about one magnetic run in fifty ended in another state."}, "notes": ["The moments are spins alone, and a site's is that within a sphere whose radius is about 0.4 of its atom's shortest bond.", "The values with spin–orbit coupling rest on a further run, with no atom moved and the spins started along c. All the others leave it out.", "Few compounds of Pa have been made, so a missing competing phase is likelier than usual.", "A partly filled 5f shell has several states in r²SCAN, and a calculation can end in one that is up to 0.1 eV per atom above the lowest, with another gap and another ranking of the magnetic orders.", "The moments on protactinium are the spins alone, without the orbital moment, which opposes the spin and is usually as large or larger. The real moments on protactinium, and their order, may be quite different, or they may vanish.", "r²SCAN puts the filled 5f levels of protactinium too high and the empty ones too low, so the real gap may be much wider than r²SCAN's, as it was by 1.5 to 2 eV in our tests of three dioxides.", "With spin–orbit coupling a gap in r²SCAN+rVV10 is usually too narrow, so it needn't be nearer the real one than the gap without."], "caution": "Some of these results are doubtful; see the notes after them.", "values": {"magnetic_order": "ferromagnetic", "kind_of_order_is_decided_in_this_method": false, "net_moment_μB_per_formula_unit": 1.0, "magnetisation_T": 0.036, "site_moments_μB": {"Pa": 0.97}, "with_spin_orbit": {"sizes_of_spin_moments_μB": {"Pa": 0.9}, "net_spin_moment_μB_per_formula_unit": 0.94}, "without_it_on_the_same_k_points": {"sizes_of_spin_moments_μB": {"Pa": 0.97}, "net_spin_moment_μB_per_formula_unit": 1.0}}, "structure": {"cell": {"a": 7.138, "c": 14.822}, "sites": [["Rb", "2b", 0, 0, 0], ["Li", "2c", "1/3", "2/3", 0.25], ["Pa", "2d", "2/3", "1/3", 0.25], ["Br", "12i", 0.0061, 0.3712, 0.1415]], "relaxed_in": "r²SCAN+rVV10", "starting_structure": "a calculated one from the Alexandria database"}, "ground_state": {"method": "r²SCAN+rVV10", "program": "dft", "energy_above_hull_meV_per_atom": 28}, "notes_on_the_results": {"notes": ["The magnetic order is undecided, since the lowest states are too close to rank with confidence. One of them has opposed spins and no net moment, and the values are for another. The spins lie 7.1 Å or more apart and hardly couple, so they would be paramagnetic at all but the lowest temperatures.", "This is the lowest state found from seven collinear starts. With the full k-points, and relaxed only where that promised a gain, the best other state, in which the share of Pa–Pa pairs that are opposed is none at 7.14 Å and all at 8.48 Å, lies within 0.1 meV per Pa of it."]}}